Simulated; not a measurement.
{"formula": "Tl3Ce2BiS6", "space_group": "C2/m", "property": "Bader charges", "method": {"name": "r²SCAN+rVV10, with Bader's analysis of the density", "program": "our DFT code", "known_error": "In our tests on over 100 crystals, our DFT code's and VASP's mean charges of an element differed by 0.01 e in the median, and by about 0.3 e at most, in perchlorates, where our DFT code's match a calculation with all the electrons."}, "notes": ["A Bader charge is not an oxidation state: in a salt it's usually smaller, and in an alloy it also counts how the atoms share the space.", "Our own script averages the atoms' charges, and gives any maximum of the density on a bond between two like atoms of a non-metal or metalloid to those atoms.", "The values leave out spin–orbit coupling.", "The remaining notes are on the crystal's structure and ground state.", "r²SCAN leaves the 4f electron of trivalent Ce at the Fermi level, which can make an insulator a metal. A partly filled 4f shell has several states in r²SCAN, and a calculation can end in one that is up to 0.1 eV per atom above the lowest.", "The ground state's two gaps alone don't show whether spin–orbit coupling has inverted the bands.", "Beside the open 4f shell of trivalent Ce, Eu or Yb, the gap in r²SCAN+rVV10 usually opens at the 4f levels, and was 4 to 8 times too narrow in our tests on five oxides.", "With spin–orbit coupling a gap in r²SCAN+rVV10 is usually too narrow, unless the bands are inverted, so it needn't be nearer the real one than the gap without.", "r²SCAN+rVV10 can choose the wrong magnetic order, or give one to a crystal that really has none."], "caution": "The crystal's structure or ground state is in some doubt; see the notes after the results.", "values": {"mean_charges_e": {"Tl": 0.6, "Ce": 1.86, "Bi": 1.36, "S": -1.15}, "mean_basin_volumes_Å3": {"Tl": 30.5, "Ce": 20.5, "Bi": 22.2, "S": 29.6}}, "structure": {"cell": {"a": 7.212, "b": 12.489, "c": 7.755, "beta": 108.06}, "sites": [["Tl", "2a", 0, 0, 0], ["Tl", "4g", 0, 0.3323, 0], ["Ce", "4h", 0, 0.1666, 0.5], ["Bi", "2d", 0, 0.5, 0.5], ["S", "4i", 0.2383, 0, 0.7097], ["S", "8j", 0.235, 0.3342, 0.7076]], "relaxed_in": "r²SCAN+rVV10", "starting_structure": "a calculated one from the Alexandria database"}, "ground_state": {"method": "r²SCAN+rVV10", "program": "our DFT code", "energy_above_hull_meV_per_atom": 1, "magnetic_order": "antiferromagnetic", "kind_of_order_is_decided_in_this_method": false}, "notes_on_the_results": {"notes": ["The remaining notes are on the crystal's structure and ground state.", "The magnetic order is undecided, since the lowest states are too close to rank with confidence.", "The gap depends on the order: in r²SCAN+rVV10 and on the same k-points, another state, with a net moment of 2.0 μB per formula unit, has a gap that is 0.07 eV narrower."]}, "run_times": {"this_property": ["Our DFT code, r²SCAN+rVV10 single point with Bader charges (12 atoms, 5×5×5 k-mesh, spin-polarised): 86 s on 16 vCPUs (Intel Xeon)."]}}